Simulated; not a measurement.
{"formula": "Fe3RhIr2", "space_group": "Cmmm", "property": "altermagnetism and spin splitting", "method": {"name": "r²SCAN", "program": "dft", "known_error": "Its classing of a given order agreed with a second analysis for all 137 antiferromagnets in our tests, so it is as sure as the calculated order and structure."}, "notes": ["These values belong to the calculated collinear order, which may well not be the real one, and another order would have others.", "The values leave out spin–orbit coupling.", "The remaining notes are on the crystal's structure and ground state.", "r²SCAN puts the magnetic metals Cr, Fe and Co too low in energy beside many of their compounds, so one that has been made can seem unstable, most of all where that element is among its competing phases.", "r²SCAN can give a metal moments that are too large, or that the real one lacks, and can choose the wrong order."], "caution": "The crystal's structure or ground state is in some doubt; see the notes after the results.", "structure": {"cell": {"a": 4.219, "b": 12.652, "c": 2.994}, "sites": [["Fe", "2a", 0, 0, 0], ["Fe", "4i", 0, 0.3335, 0], ["Rh", "2c", 0.5, 0, 0.5], ["Ir", "4j", 0, 0.1662, 0.5]], "relaxed_in": "r²SCAN", "starting_structure": "a calculated one from the Alexandria database"}, "values": {"is_altermagnet": false, "largest_spin_moment_within_a_sphere_μB": 3.39}, "ground_state": {"method": "r²SCAN", "program": "dft", "energy_above_hull_meV_per_atom": 4, "magnetic_order": "antiferromagnetic"}, "notes_on_the_results": {"notes": ["In the calculated order, spins are opposed in all of the Fe1–Fe2 pairs at 2.98 Å and in all of the Fe2–Fe2 pairs at 2.99 Å. An element's sites are numbered as they come in the structure. The real crystal's pattern can be another.", "It isn't an altermagnet, since a translation takes one spin's atoms to the other's, which makes the two spins' bands the same at every k-point. None of the orders that were searched is one.", "The remaining notes are on the crystal's structure and ground state.", "The crystal's relaxation moved far from the starting structure."]}}